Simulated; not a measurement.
{"material": "amorphous SiO₂/largely crystalline HfO₂ with an oxide layer of Bi", "family": "dipole layers between amorphous silica and largely crystalline hafnia", "design": {"dopant": "Bi", "codopant": null, "share": 50}, "added_cations_1e14_per_cm2": {"Bi": 7.26}, "method": "Learned potentials made this structure. NEP89 quenched the two films, and PET-MAD relaxed them, and then, with every mass set to 25 u, melted the middle of the stack at 5000 K, held it at 3200 K for 4.5 ps, cooled it to 1400 K in 9 ps and then to 100 K, and relaxed it. r²SCAN at 500 eV (PAW, Γ point, dipole correction) then relaxed it for up to 12 steps, towards 0.12 eV/Å. Atoms tagged 0 stayed where the potentials put them, and those tagged 2 moved as one body. The undoped stacks' and crystalline oxides' values were calculated beforehand in the DFT code, with the same PAW files. A threshold shift is the vacuum step of a blank, which is the same stack with a layer of HfO₂, less this stack's.", "check_against_measurements": "This method missed its check: for six elements, differences between mean shifts were 0.32 V off, where 0.25 was allowed and predicting no change gives 0.44. That supports a large change's direction, and not its size. The other quantities are unchecked. No measured shift was compared for Bi.", "limits": "There is no silicon channel, gate metal or fixed charge, and the layer was put at the interface by hand. The potentials have no explicit long-range electrostatics. PET-MAD's energies favour large dipoles more than r²SCAN's do, so it probably exaggerates differences between layers. The slab's free faces can set its gap. The melt's height is fixed by an assumed volume for each oxide, which the added thickness mostly repeats.", "note": "This is one small glass. Its step scatters from glass to glass by 0.6 to 1.2 V, depending on the layer, so only the mean of many is a prediction. A state's shares are as the DFT code divides it among the atoms, and another division would give other shares.", "zero_of_the_shifts": "The blank only adds HfO₂ to HfO₂, which should shift nothing, yet its vacuum step lies 0.26 ± 0.05 V from that of the stack with no layer, for an unknown cause. So the zero of these shifts is unsure by about that much, and those from the blank were mostly more negative than the measured ones.", "threshold_shift_of_all_cells_V": {"mean": -0.673, "standard_error": 0.064, "cells": 128, "mean_from_the_stack_with_no_layer": -0.408}, "r2SCAN": {"vacuum_step_hafnia_less_silica_eV": -1.596, "slab_gap_eV": 3.764, "highest_filled_state_shares": {"Si": 0.03, "O": 0.81, "Hf": 0.0, "Bi": 0.15}, "lowest_empty_state_shares": {"Si": 0.01, "O": 0.4, "Hf": 0.36, "Bi": 0.23}, "threshold_shift_V": 0.068, "largest_force_left_eV_per_angstrom": 0.111, "dopants": {"Bi": {"effective_coordination_number": 3.51, "oxygen_bond_angstrom": 2.187, "share_of_its_oxygens_on_Si": 0.42, "share_of_its_oxygens_on_Hf": 0.54}}, "Si_O_Si_bridges": 41, "oxygens_on_one_Si": 14, "O_O_bonds": 0}, "structure_from_the_learned_potentials": {"cell_angstrom": [10.5, 10.5, 30.0], "elements": "Si O O O O O O O O O Si O Si O O Si Si Si O O O O Si O O O O O Si O O Si O O O Si Si O O O O O O O O Si O Si O O Si Si Si O Si Si Si Si O O Si O O Si O O O Si O O Si O O O Hf Hf Hf O O Hf Hf O O O O Hf O O O Hf O O Hf O O O Hf O O Hf Hf Hf O Hf O O O O Hf O Hf O O O Hf Hf O O O O Hf O Hf O Hf O O O O Hf O O O O O O O Hf O O O O Hf Hf O O O O O O Bi Bi O O O Bi Bi O O Bi Bi O Bi Bi", "tags": "10111111100010110000100100100100111111000100100010111111100011001100011121121111111122221112121212122121122122222111212221212212122211211121122211111111111111111111", "positions_angstrom": [[5.725, 4.017, 11.568], [1.604, 3.578, 8.785], [8.876, 1.918, 9.497], [1.007, 0.924, 9.808], [6.793, 3.488, 10.447], [8.358, 9.975, 10.244], [7.097, 9.69, 12.517], [4.926, 5.294, 10.943], [9.693, 10.245, 12.522], [5.848, 6.997, 9.147], [1.526, 3.075, 7.251], [8.261, 9.441, 5.52], [8.268, 2.829, 10.686], [1.726, 1.472, 7.186], [0.498, 6.093, 10.821], [1.647, 7.274, 10.83], [8.939, 3.014, 6.166], [4.393, 4.19, 7.193], [9.164, 0.213, 7.643], [5.529, 4.785, 6.135], [5.187, 10.483, 10.983], [5.599, 0.946, 6.349], [9.341, 0.075, 6.026], [9.485, 2.422, 16.611], [7.541, 5.536, 7.705], [2.897, 3.779, 6.588], [4.756, 8.357, 12.666], [0.413, 10.182, 5.764], [8.28, 0.438, 8.964], [1.857, 2.98, 11.404], [4.138, 5.215, 8.426], [7.196, 8.347, 6.152], [9.236, 4.132, 10.912], [8.971, 6.239, 12.514], [3.135, 3.004, 14.225], [0.375, 2.572, 15.765], [1.432, 9.844, 9.592], [6.564, 2.03, 16.601], [1.435, 9.415, 8.004], [3.192, 10.084, 6.116], [8.231, 4.339, 5.463], [3.457, 1.692, 9.731], [5.116, 2.912, 7.889], [6.744, 0.899, 8.679], [8.435, 6.569, 9.889], [7.1, 5.345, 6.145], [7.702, 2.66, 7.19], [7.386, 6.855, 8.648], [2.892, 9.747, 10.294], [7.171, 6.848, 5.465], [1.919, 2.347, 9.927], [4.489, 6.165, 9.658], [5.473, 9.841, 12.494], [8.047, 1.682, 11.865], [4.111, 0.181, 9.799], [9.375, 5.772, 11.008], [8.302, 0.055, 11.804], [1.708, 10.411, 6.747], [7.702, 8.119, 7.682], [9.097, 1.572, 5.375], [2.593, 7.823, 16.186], [3.075, 8.295, 14.696], [4.488, 10.1, 8.345], [6.295, 1.896, 7.487], [0.758, 8.544, 10.283], [0.688, 1.1, 15.018], [5.653, 8.899, 6.17], [4.717, 10.113, 6.736], [10.487, 3.394, 6.677], [4.775, 2.838, 12.06], [3.474, 7.51, 13.319], [3.055, 6.909, 10.022], [4.742, 5.933, 24.625], [1.166, 5.952, 20.948], [3.868, 5.271, 17.934], [6.181, 9.436, 23.098], [2.741, 0.701, 20.452], [9.755, 5.662, 17.821], [2.329, 4.426, 19.01], [7.566, 0.484, 20.467], [2.038, 7.761, 20.402], [3.53, 9.324, 20.222], [4.031, 2.106, 21.021], [6.253, 6.17, 20.992], [2.301, 5.935, 24.574], [0.931, 2.435, 23.093], [9.993, 9.435, 24.625], [5.066, 0.686, 22.807], [3.542, 6.875, 19.363], [7.506, 5.757, 17.296], [1.574, 2.705, 16.868], [10.315, 7.685, 22.81], [8.274, 0.963, 17.1], [5.068, 7.684, 22.812], [9.486, 9.683, 17.552], [10.317, 4.186, 22.809], [10.38, 10.039, 19.349], [2.301, 2.435, 24.566], [6.98, 4.907, 15.494], [8.847, 4.184, 24.202], [6.184, 2.435, 23.103], [7.024, 4.41, 20.456], [9.993, 5.934, 24.625], [7.831, 7.586, 20.525], [1.161, 9.619, 20.998], [5.067, 4.184, 22.811], [2.342, 0.683, 22.611], [0.98, 8.01, 16.226], [0.932, 5.936, 23.099], [2.301, 9.439, 24.572], [3.595, 4.182, 24.199], [7.552, 2.438, 24.581], [7.595, 4.18, 22.618], [6.7, 0.674, 18.656], [3.105, 3.767, 20.737], [9.848, 7.637, 17.297], [7.594, 0.69, 22.618], [1.472, 2.467, 20.913], [7.594, 7.685, 22.617], [4.742, 9.434, 24.622], [3.595, 0.683, 24.197], [6.73, 2.401, 20.832], [6.181, 5.934, 23.101], [8.703, 5.641, 20.489], [3.596, 7.683, 24.2], [7.551, 9.438, 24.572], [6.434, 9.28, 20.893], [2.345, 4.186, 22.613], [1.564, 0.464, 18.721], [8.846, 7.684, 24.201], [9.995, 2.433, 24.622], [10.315, 0.684, 22.807], [3.333, 8.835, 17.247], [8.296, 0.145, 15.327], [4.742, 2.432, 24.625], [3.946, 1.373, 18.603], [7.928, 7.468, 18.538], [5.629, 2.466, 18.405], [7.552, 5.936, 24.574], [4.638, 3.642, 16.95], [9.143, 1.136, 19.347], [2.344, 7.684, 22.616], [0.932, 9.435, 23.097], [8.847, 0.684, 24.201], [0.546, 8.004, 19.046], [0.383, 3.802, 14.719], [5.629, 6.325, 17.695], [8.471, 7.039, 15.937], [4.94, 0.382, 13.598], [2.93, 6.28, 16.527], [10.036, 9.857, 14.533], [0.004, 4.613, 19.511], [4.933, 4.149, 19.607], [2.141, 7.597, 12.348], [7.329, 4.043, 18.509], [2.661, 0.93, 16.941], [5.669, 3.246, 15.017], [8.925, 9.318, 20.597], [6.542, 4.527, 12.894], [7.278, 6.336, 13.784], [3.283, 1.541, 12.719], [3.748, 5.958, 13.624], [1.903, 4.518, 13.377], [4.875, 8.47, 18.734]]}, "structure_after_r2SCAN": {"cell_angstrom": [10.5, 10.5, 30.0], "elements": "Si O O O O O O O O O Si O Si O O Si Si Si O O O O Si O O O O O Si O O Si O O O Si Si O O O O O O O O Si O Si O O Si Si Si O Si Si Si Si O O Si O O Si O O O Si O O Si O O O Hf Hf Hf O O Hf Hf O O O O Hf O O O Hf O O Hf O O O Hf O O Hf Hf Hf O Hf O O O O Hf O Hf O O O Hf Hf O O O O Hf O Hf O Hf O O O O Hf O O O O O O O Hf O O O O Hf Hf O O O O O O Bi Bi O O O Bi Bi O O Bi Bi O Bi Bi", "tags": "10111111100010110000100100100100111111000100100010111111100011001100011121121111111122221112121212122121122122222111212221212212122211211121122211111111111111111111", "positions_angstrom": [[5.77, 4.052, 11.492], [1.604, 3.578, 8.785], [8.891, 1.924, 9.464], [1.007, 0.934, 9.802], [6.82, 3.528, 10.352], [8.375, 9.986, 10.239], [7.156, 9.748, 12.505], [4.898, 5.296, 10.91], [9.771, 10.343, 12.432], [5.848, 6.997, 9.147], [1.526, 3.075, 7.251], [8.261, 9.441, 5.52], [8.286, 2.864, 10.628], [1.726, 1.472, 7.186], [0.541, 6.094, 10.761], [1.676, 7.281, 10.786], [8.939, 3.014, 6.166], [4.393, 4.19, 7.193], [9.164, 0.213, 7.643], [5.529, 4.785, 6.135], [5.219, 10.52, 10.952], [5.599, 0.946, 6.349], [9.341, 0.075, 6.026], [9.606, 2.539, 16.465], [7.541, 5.536, 7.705], [2.897, 3.779, 6.588], [4.872, 8.351, 12.518], [0.413, 10.182, 5.764], [8.28, 0.438, 8.964], [1.871, 2.99, 11.398], [4.138, 5.215, 8.426], [7.196, 8.347, 6.152], [9.27, 4.151, 10.851], [9.048, 6.266, 12.461], [3.236, 3.048, 14.165], [0.494, 2.705, 15.632], [1.437, 9.857, 9.592], [6.726, 2.112, 16.45], [1.435, 9.415, 8.004], [3.192, 10.084, 6.116], [8.231, 4.339, 5.463], [3.457, 1.703, 9.727], [5.116, 2.912, 7.889], [6.744, 0.899, 8.679], [8.456, 6.583, 9.864], [7.1, 5.345, 6.145], [7.702, 2.66, 7.19], [7.386, 6.855, 8.648], [2.9, 9.766, 10.293], [7.171, 6.848, 5.465], [1.918, 2.354, 9.923], [4.488, 6.182, 9.632], [5.533, 9.864, 12.442], [8.053, 1.738, 11.824], [4.117, 0.198, 9.79], [9.421, 5.785, 10.957], [8.343, 0.116, 11.779], [1.708, 10.411, 6.747], [7.702, 8.119, 7.682], [9.097, 1.572, 5.375], [2.758, 7.914, 16.018], [3.251, 8.37, 14.54], [4.488, 10.1, 8.345], [6.295, 1.896, 7.487], [0.774, 8.562, 10.298], [0.828, 1.236, 14.881], [5.653, 8.899, 6.17], [4.717, 10.113, 6.736], [10.487, 3.394, 6.677], [4.858, 2.852, 12.014], [3.612, 7.515, 13.203], [3.067, 6.95, 9.949], [4.953, 6.005, 24.392], [1.353, 6.023, 20.711], [4.058, 5.347, 17.726], [6.392, 9.508, 22.866], [2.92, 0.77, 20.204], [9.938, 5.718, 17.604], [2.513, 4.52, 18.806], [7.746, 0.536, 20.246], [2.222, 7.83, 20.164], [3.72, 9.402, 19.994], [4.226, 2.168, 20.769], [6.455, 6.256, 20.758], [2.511, 6.007, 24.341], [1.141, 2.507, 22.86], [10.203, 9.507, 24.392], [5.277, 0.758, 22.574], [3.746, 6.956, 19.159], [7.689, 5.798, 17.1], [1.682, 2.831, 16.748], [10.526, 7.757, 22.578], [8.42, 1.055, 16.942], [5.278, 7.756, 22.579], [9.648, 9.737, 17.319], [10.527, 4.258, 22.576], [10.557, 10.085, 19.105], [2.511, 2.507, 24.334], [7.134, 4.948, 15.325], [9.057, 4.256, 23.969], [6.394, 2.507, 22.871], [7.21, 4.486, 20.237], [10.203, 6.006, 24.392], [8.05, 7.641, 20.299], [1.347, 9.69, 20.758], [5.277, 4.256, 22.578], [2.553, 0.755, 22.379], [1.147, 8.085, 16.022], [1.142, 6.008, 22.866], [2.511, 9.511, 24.339], [3.805, 4.254, 23.966], [7.762, 2.51, 24.348], [7.805, 4.252, 22.385], [6.83, 0.706, 18.47], [3.297, 3.836, 20.514], [10.01, 7.689, 17.065], [7.805, 0.762, 22.385], [1.666, 2.542, 20.682], [7.804, 7.757, 22.384], [4.952, 9.506, 24.39], [3.805, 0.755, 23.964], [6.914, 2.467, 20.592], [6.391, 6.006, 22.868], [8.906, 5.703, 20.266], [3.806, 7.755, 23.968], [7.762, 9.51, 24.339], [6.631, 9.337, 20.67], [2.555, 4.258, 22.38], [1.714, 0.548, 18.486], [9.056, 7.756, 23.968], [10.205, 2.505, 24.389], [10.526, 0.756, 22.574], [3.486, 8.936, 17.071], [8.431, 0.257, 15.162], [4.952, 2.504, 24.393], [4.093, 1.437, 18.37], [8.12, 7.533, 18.318], [5.781, 2.519, 18.244], [7.762, 6.008, 24.341], [4.785, 3.693, 16.775], [9.303, 1.183, 19.101], [2.554, 7.756, 22.384], [1.142, 9.507, 22.864], [9.057, 0.756, 23.969], [0.727, 8.061, 18.81], [0.49, 3.935, 14.593], [5.816, 6.391, 17.5], [8.625, 7.091, 15.711], [4.973, 0.361, 13.57], [3.092, 6.374, 16.363], [10.186, 9.976, 14.424], [0.21, 4.646, 19.264], [5.116, 4.24, 19.409], [2.228, 7.553, 12.295], [7.518, 4.1, 18.309], [2.793, 1.072, 16.7], [5.821, 3.291, 14.841], [9.12, 9.386, 20.38], [6.632, 4.59, 12.77], [7.345, 6.423, 13.67], [3.35, 1.567, 12.68], [3.922, 5.986, 13.556], [2.044, 4.575, 13.269], [5.064, 8.558, 18.504]]}, "run_times": ["melt and quench of 2 cells with the learned potential PET-MAD, 64 runs (164 atoms): 2,056 to 6,137 s each on 4 vCPUs (AMD EPYC, Intel Xeon).", "r²SCAN relaxation, 128 runs (164 atoms): 102 to 1,683 s each on 16 vCPUs (AMD EPYC, Intel Xeon).", "HSE06 single point, 4 runs (164 atoms): 392 to 1,036 s each on 16 vCPUs (AMD EPYC, Intel Xeon)."]}